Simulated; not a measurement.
{"formula": "Ti2RhIrAs2", "space_group": "Pm", "property": "point defect", "of": {"defect": "C on As's site", "site": ["As", "1b", 0.1239, 0.5, 0.875]}, "method": {"name": "HSE06 supercell at one k-point, with the atoms held where r²SCAN left them after a search in PBEsol, and corrected for its size", "program": "VASP 6.6.1, with our DFT code for the band gap and the permittivities, and pydefect 0.10.1 for the correction"}, "notes": ["Only the nearest neighbours are listed, so longer bonds may be left out.", "The remaining notes are on the crystal's structure and ground state.", "The gap in r²SCAN is typically 20 to 30% too narrow, by our tests."], "structure": {"cell": {"a": 7.2, "b": 4.158, "c": 13.784, "beta": 100.03}, "sites": [["Ti", "1a", 0, 0, 0], ["Ti", "1a", 0.2481, 0, 0.7498], ["Ti", "1a", 0.4985, 0, 0.5006], ["Ti", "1a", 0.7496, 0, 0.2486], ["Ti", "1b", 0.0017, 0.5, 0.5008], ["Ti", "1b", 0.2491, 0.5, 0.2484], ["Ti", "1b", 0.4999, 0.5, 0.0008], ["Ti", "1b", 0.7517, 0.5, 0.751], ["Rh", "1a", 0.187, 0, 0.5628], ["Rh", "1a", 0.6875, 0, 0.0615], ["Rh", "1a", 0.9373, 0, 0.8132], ["Rh", "1b", 0.1865, 0.5, 0.0616], ["Ir", "1a", 0.4375, 0, 0.3124], ["Ir", "1b", 0.4377, 0.5, 0.813], ["Ir", "1b", 0.688, 0.5, 0.5627], ["Ir", "1b", 0.9373, 0.5, 0.3127], ["As", "1a", 0.1251, 0, 0.3755], ["As", "1a", 0.3745, 0, 0.1239], ["As", "1a", 0.6256, 0, 0.8752], ["As", "1a", 0.8759, 0, 0.6259], ["As", "1b", 0.1239, 0.5, 0.875], ["As", "1b", 0.374, 0.5, 0.625], ["As", "1b", 0.6247, 0.5, 0.375], ["As", "1b", 0.8744, 0.5, 0.1241]], "relaxed_in": "r²SCAN", "starting_structure": "a calculated one from the Open Quantum Materials Database"}, "values": {"host_band_gap_eV": 1.73, "stable_charges": [1, -1], "further_charges_may_be_stable": true, "transition_levels": [{"charges": "+1/-1", "above_valence_band_eV": 0.34, "below_conduction_band_eV": 1.38}]}, "ground_state": {"method": "r²SCAN", "program": "our DFT code", "energy_above_hull_meV_per_atom": 0, "magnetic_order": "none"}, "notes_on_the_results": {"notes": ["Charges from +1 to −1 were calculated, in a supercell of 96 atoms whose images lie 11.0 Å apart. There, at one mean-value k-point, away from Γ, VASP relaxed ten defect structures with PBEsol, and then, with r²SCAN, the best at each charge that the defect held. A relaxation stops, often at its first step in the second functional, once it is predicted to gain under 4 meV more in the first or 8 meV in the second, and that gain is counted. One that runs out of steps may have up to 50 meV left. The size correction (after Kumagai and Oba) uses a static permittivity of 24. Of three sites it is on the one that is lowest at a charge of −1, by 0.02 and 0.06 eV in PBEsol. Its other charges were started only there, and on another site its levels may differ. Of the eight sites that As has, only three were calculated.", "VASP then ran HSE06 on three of the defect's structures and on the perfect cell, with the atoms held. Those are the states that were stable in r²SCAN or might become so, and the hybrid hasn't tested any other charge. The valence-band top is the perfect cell's highest level, moved by r²SCAN's step from its k-point to the true top, and the gap of 1.7 eV is HSE06's by our DFT code. These values leave out spin–orbit coupling, which narrows the ground state's gap by 0.10 eV.", "As the Fermi level rises through the gap, the defect's charge goes from +1 to −1. (+1/−1) lies 0.34 eV above the valence-band top and 1.38 eV below the conduction-band bottom. It takes more than one electron at once, but there the charge 0 lies 0.02 eV higher, so near that a negative U isn't shown.", "Counting from the valence-band top, the study from r²SCAN's energies, in the same gap, has (+1/−1) at 0.34 eV.", "At a charge of −1, it has 3 Rh at 2.44 to 2.48 Å, 1 Ir at 2.44 Å and 6 Ti at 2.83 to 2.87 Å, where As had 3 Rh at 2.54 Å, 1 Ir at 2.55 Å and 6 Ti at 2.92 to 2.95 Å. At a charge of +1, it has 1 Ir at 2.15 Å, 2 Rh at 2.24 Å and 3 Ti at 2.54 to 2.59 Å, where As had 3 Rh at 2.54 Å, 1 Ir at 2.55 Å and 6 Ti at 2.92 to 2.95 Å (of which 3 Ti are now 3.37 to 3.44 Å away and 1 Rh is now 3.26 Å away), and lies 0.7 Å off the site."], "on_the_method": {"known_error": "Only two deep acceptors' levels were checked, which were 0.06 and 0.13 eV deeper than measured."}}, "run_times": {"this_property": ["Our DFT code, r²SCAN single point (24 atoms, 30 k-points): 29 s on 4 vCPUs (AMD EPYC).", "Our DFT code, HSE06 single point with band energies (24 atoms, 40 k-points, bands at 4 k-points): 4.5 min on 32 vCPUs (AMD EPYC).", "Our DFT code, r²SCAN single point with band energies (24 atoms, 48 k-points, bands at 4 k-points): 16 s on 16 vCPUs (AMD EPYC).", "Our DFT code, r²SCAN DFPT Γ-point phonons, permittivity and Born charges with their ground state (24 atoms, 70 k-points, further k-points of its own for the field's response): 5.5 min on 16 vCPUs (AMD EPYC).", "pydefect, finite-size charge corrections, 11 runs: 2 to 4 s each on 4 vCPUs, summing to 33 s.", "Its runs, timed or not, include those on the perfect crystal, and the semilocal search for the defect's structures."]}}